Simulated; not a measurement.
{"formula": "Cu2PuO2(PO4)2", "space_group": "C2/m", "property": "altermagnetism and spin splitting", "method": {"name": "r²SCAN+U (U = 3 eV on Cu)", "program": "dft", "known_error": "Its classing of a given order agreed with a second analysis for all 137 antiferromagnets in our tests, so it is as sure as the calculated order and structure."}, "notes": ["These values belong to the calculated collinear order, which may well not be the real one, and another order would have others.", "The values leave out spin–orbit coupling.", "The remaining notes are on the crystal's structure and ground state.", "A partly filled 5f shell has several states in r²SCAN, and a calculation can end in one that is up to 0.1 eV per atom above the lowest, with another gap and another ranking of the magnetic orders.", "The moments on plutonium are the spins alone, without the orbital moment, which opposes the spin and is usually as large or larger. The real moments on plutonium, and their order, may be quite different, or they may vanish.", "r²SCAN puts the filled 5f levels of plutonium too high and the empty ones too low, so the real gap may be much wider than r²SCAN's, as it was by 1.5 to 2 eV in our tests of three dioxides.", "r²SCAN+U can choose the wrong magnetic order, or give one to a crystal that really has none."], "values": {"is_altermagnet": false, "largest_spin_moment_within_a_sphere_μB": 1.67}, "structure": {"cell": {"a": 14.091, "b": 5.763, "c": 5.035, "beta": 106.64}, "sites": [["Cu", "4e", 0.25, 0.25, 0], ["Pu", "2c", 0, 0, 0.5], ["P", "4i", 0.3491, 0, 0.5786], ["O", "4i", 0.0879, 0, 0.8297], ["O", "4i", 0.2799, 0, 0.2732], ["O", "4i", 0.2804, 0, 0.7734], ["O", "8j", 0.0898, 0.2803, 0.3687]], "relaxed_in": "r²SCAN+U (U = 3 eV on Cu)", "starting_structure": "a guess, made by putting other elements into another crystal's structure, and relaxing or resizing it with learned potentials"}, "ground_state": {"method": "r²SCAN+U", "program": "dft", "energy_above_hull_meV_per_atom": 0, "magnetic_order": "antiferromagnetic"}, "notes_on_the_results": {"notes": ["In the calculated order, spins are opposed in all of the Cu–Cu pairs at 2.88 Å and in half of the Cu–Pu pairs at 3.97 Å. The real crystal's pattern can be another.", "It isn't an altermagnet, since a translation takes one spin's atoms to the other's, which makes the two spins' bands the same at every k-point. None of the orders that were searched is one."]}}